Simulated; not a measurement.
{"formula": "Ba2ZnSn", "space_group": "Fm-3m", "property": "orbital make-up of the electronic states", "method": {"name": "r²SCAN, with Löwdin's projections of the states", "program": "our DFT code", "known_error": "In our tests on 61 crystals, our DFT code and VASP agreed within 0.05 eV on a centre and 1 point on a share nine times in ten, but another choice of orbitals often changes a share by 10 to 60% of itself, and typically moves a centre by 0.1 eV, or by 0.3 for an early metal's d and 0.7 for a metal's p."}, "notes": ["Our DFT code projects the states on free atoms' orbitals, made orthogonal by Löwdin's method, and our own script averages over energy, so counts and shares are approximate.", "A shell's centre is the mean energy of the middle 80% of its filled states, over all its element's atoms, and its marks are the means around their 10% and 90% points. Its count includes its share of the bonds, so a formally empty shell has one too.", "In our tests against measurement (in arXiv:1505.05245 and arXiv:2007.11150), r²SCAN put the d states of Zn and Cd 1.6 to 3.2 eV too high.", "Energies are from the Fermi level, and states are counted down to −17 eV. A shell may have gaps between its marks, so its centre is a mean and needn't be a level. Weight in a distant band can pull a mark far out, and the centre too.", "Densities of states are of both spins, and are converged to about 5%, except beside narrow peaks and in dips. Those at the Fermi level are averaged over about 0.1 eV, so beside a steep edge they take in its tail.", "The rest of the states lies in shells that aren't named, such as most elements' outer s, or in no orbital, as between the atoms. Most metals' empty p shells aren't projected on, so their neighbours' counts and shares take in part of that weight.", "The empty d shell of Ba is projected on for the shares, and not for the counts.", "The d shell of Ba is wide enough to take in part of the neighbours' states, so its weight at the Fermi level can be too high.", "These states are calculated without spin–orbit coupling, which would split Ba 5p and Sn 5p."], "caution": "The crystal's structure or ground state is in some doubt; see the notes after the results.", "values": {"filled_shells": {"Ba 5p": {"electrons_per_atom": 6.0, "centre_eV": -14.2, "lower_mark_eV": -14.4, "upper_mark_eV": -14.0}, "Zn 3d": {"electrons_per_atom": 10.0, "centre_eV": -7.6, "lower_mark_eV": -7.6, "upper_mark_eV": -7.6}, "Sn 5s": {"electrons_per_atom": 1.7, "centre_eV": -6.62, "lower_mark_eV": -7.0, "upper_mark_eV": -5.9}, "Sn 5p": {"electrons_per_atom": 4.2, "centre_eV": -1.16, "lower_mark_eV": -2.8, "upper_mark_eV": -0.6}}, "states_at_the_fermi_level_per_eV_per_atom": 0.03, "mean_states_per_eV_per_atom_in_ranges_from_the_fermi_level": {"−1.5 to 0 eV": 0.8, "−0.3 to 0 eV": 0.045, "0 to 0.3 eV": 0.24, "0 to 1.5 eV": 0.74}, "shares_at_the_fermi_level_percent": {"Ba 5d": 56, "Sn 5p": 15, "Sn 5s": 7, "the rest": 22}, "states_at_the_fermi_level_per_eV_per_atom_of_its_element": {"Ba 5d": 0.034, "Zn 3d": 0.0, "Sn 5s": 0.009, "Sn 5p": 0.018}}, "structure": {"cell": {"a": 8.376}, "sites": [["Ba", "8c", 0.25, 0.25, 0.25], ["Zn", "4a", 0, 0, 0], ["Sn", "4b", 0.5, 0.5, 0.5]], "relaxed_in": "r²SCAN", "starting_structure": "a calculated one from the Alexandria database"}, "ground_state": {"method": "r²SCAN", "program": "our DFT code", "energy_above_hull_meV_per_atom": 98, "magnetic_order": "none"}, "notes_on_the_results": {"notes": ["Within 1.5 eV of the Fermi level the density of states, per eV and atom and averaged over about 0.1 eV, is highest (1.80) at the upper end of that range. Within 1.5 eV of the Fermi level it is lowest (0.012) at −0.05 eV.", "The remaining notes are on the crystal's structure and ground state.", "The ground state's bands, in r²SCAN, touch or overlap only slightly, and that functional can close a real gap."]}, "run_times": {"this_property": ["Our DFT code, r²SCAN single point with density of states, 2 runs (4 atoms, 6×6×6 k-mesh, 14×14×14 k-mesh for the density of states): 13 to 15 s each on 4 vCPUs (AMD EPYC).", "Of these, the runs added for the analysis of the shells (methods run: r²SCAN) used 60 vCPU-seconds.", "Of these, the runs added for the analysis of the Fermi level (methods run: r²SCAN) used 52 vCPU-seconds.", "A calculation may also rest on runs that weren't added for it."]}}